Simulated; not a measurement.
{"formula": "Y3ScSb2", "space_group": "Immm", "property": "electric field gradients and quadrupole couplings", "method": {"name": "r²SCAN+rVV10", "program": "dft", "known_error": "In our tests on 74 crystals, none a known magnet or with a U, 83 quadrupole couplings lay typically 10% from the measured ones, but small ones can be far off, and in four salts with nearly degenerate d orbitals Fe's Mössbauer splittings were mostly 1.6 to 3 times too large."}, "notes": ["The gradients are for atoms at rest. Vzz is the tensor's principal value of largest size. A coupling is the size of eQVzz/h, for the isotope's tabulated quadrupole moment Q (Stone, IAEA, INDC(NDS)-0833, 2021). A site's number counts its element's sites in the structure's order.", "Spin–orbit coupling is left out, which can move the gradients at and beside Sb. In our tests it moved some heavy elements' by next to nothing, and Bi's in Bi₂Se₃ by over half.", "The gradients are those of the magnetic state, whose order, uneven filling of the orbitals or slight distortion can give a site a gradient or an asymmetry that the structure's symmetry forbids. Where it makes a site's atoms differ, the largest is given. An NQR line leaves out the hyperfine field of that order, which would split it.", "The remaining notes are on the crystal's structure and ground state.", "r²SCAN+rVV10 can give a metal moments that are too large, or that the real one lacks, and can choose the wrong order."], "caution": "Some of these results are doubtful; see the notes after them.", "values": {"sites": {"Y1": {"Vzz_1e21_V_per_m2": 3.45, "asymmetry": 0.57}, "Y2": {"Vzz_1e21_V_per_m2": -4.32, "asymmetry": 0.0}, "Sc": {"Vzz_1e21_V_per_m2": 1.3, "asymmetry": 0.76, "isotope": "45Sc", "quadrupole_coupling_size_MHz": 6.91, "highest_NQR_line_MHz": 1.39}, "Sb": {"Vzz_1e21_V_per_m2": -1.81, "asymmetry": 0.31, "Vzz_axis": "along b", "isotope": "121Sb", "quadrupole_coupling_size_MHz": 23.8, "highest_NQR_line_MHz": 7.0}}}, "structure": {"cell": {"a": 4.342, "b": 4.444, "c": 16.683}, "sites": [["Y", "2a", 0, 0, 0], ["Y", "4j", 0.5, 0, 0.178], ["Sc", "2c", 0.5, 0.5, 0], ["Sb", "4j", 0.5, 0, 0.3655]], "relaxed_in": "r²SCAN+rVV10", "starting_structure": "a calculated one from the Alexandria database"}, "ground_state": {"method": "r²SCAN+rVV10", "program": "dft", "energy_above_hull_meV_per_atom": 32, "magnetic_order": "ferromagnetic"}, "notes_on_the_results": {"notes": ["By Löwdin's projections, Sb's p orbital along the axis of Vzz holds 1.32 electrons, and the two across it 1.32 each on average. These counts move charge from anions to cations, so they compare only between sites with like neighbours, and to about 0.03 electron. In our tests an imbalance of under 0.2 electron followed the gradient poorly.", "At Y1, Y2 and Sc, a coarser mesh of k-points may change the gradient by up to a quarter, or by 0.04 × 10²¹ V/m² where it is small."]}, "run_times": {"this_property": ["r²SCAN+rVV10 single point with electric field gradients, 2 runs (6 atoms, spin-polarised): 71 s (2,688 k-points) and 74 s (1,125 k-points) on 16 vCPUs.", "r²SCAN+rVV10 single point (6 atoms, 512 k-points, spin-polarised): 37 s on 16 vCPUs (AMD EPYC).", "Together these used 49 vCPU-minutes."]}}